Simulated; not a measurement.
{"formula": "KNaS", "space_group": "Pnma", "property": "point defect", "of": {"defect": "Ba on K's site"}, "method": {"name": "r²SCAN supercell at one k-point, searched from several starting structures in PBEsol, corrected for its size, and set against HSE06's band edges", "program": "VASP 6.6.1, with our DFT code for the band edges and the permittivity, and pydefect 0.10.1 for the correction"}, "notes": ["Charges from +1 to −1 were calculated, in a supercell of 48 atoms whose images lie 11.4 Å apart. There, at one mean-value k-point, away from Γ, VASP relaxed ten defect structures with PBEsol, and then, with r²SCAN, the best at each charge that the defect held. A relaxation stops, often at its first step in the second functional, once it is predicted to gain under 4 meV more in the first or 8 meV in the second, and that gain is counted. One that runs out of steps may have up to 50 meV left. The size correction (after Kumagai and Oba) uses a static permittivity of 7.4 to 8.1 by axis.", "Aligned by the mean electrostatic potential, HSE06's valence-band top lies 0.43 eV below r²SCAN's, and its conduction-band bottom 0.04 eV below r²SCAN's, whose gap is 3.23 eV with the supercell's settings. Unless it is said below, a deep level stays put while those edges move, so its depth changes by that edge's shift.", "The remaining notes are on the crystal's structure and ground state.", "The gap in r²SCAN is typically 20 to 30% too narrow, by our tests."], "caution": "Some of these results are doubtful; see the notes after them.", "values": {"host_band_gap_eV": 3.62, "stable_charges": [1, 0], "further_charges_may_be_stable": true, "transition_levels": [{"charges": "+1/0", "above_valence_band_eV": 3.54, "below_conduction_band_eV": 0.07, "kind": "shallow donor"}], "formation_energy_with_fermi_level_at_valence_band_top_eV": {"+1": -2.23, "0": 1.31}, "formation_energy_with_fermi_level_in_mid_gap_eV": -0.42, "growth_for_these_energies": {"favours_the_defect": "most", "chemical_potentials_from_elements_at_0_K_eV": {"Ba": -0.98, "K": -0.01}, "in_equilibrium_with": ["elemental Na", "solid BaS from the Materials Project"]}}, "structure": {"cell": {"a": 7.783, "b": 4.632, "c": 8.297}, "sites": [["K", "4c", 0.0121, 0.25, 0.1845], ["Na", "4c", 0.146, 0.25, 0.5757], ["S", "4c", 0.282, 0.25, 0.8953]], "relaxed_in": "r²SCAN", "starting_structure": "a calculated one from the Materials Project"}, "ground_state": {"method": "r²SCAN", "program": "our DFT code", "energy_above_hull_meV_per_atom": 0, "magnetic_order": "none"}, "notes_on_the_results": {"notes": ["The level (+1/0) is shallow: no deeper state of its electron was found by a search that began in PBEsol, and a hydrogen-like model with a calculated band mass of 0.32 free-electron masses binds it by roughly 0.073 eV.", "At a charge of +1, it has 5 S at 3.14 to 3.25 Å, 6 Na at 3.38 to 3.75 Å and 2 K at 3.94 to 3.97 Å, where K had 5 S at 3.19 to 3.32 Å, 6 Na at 3.29 to 3.64 Å and 2 K at 3.84 Å.", "At a charge of −1 the extra electrons spread widely from each of the search's usual starting structures that settled in PBEsol, whose conduction band lies too low. So four distorted starting structures were relaxed again at a k-point where that band lies 0.77 eV higher. None gave a settled structure with those electrons localised in the gap. A DX centre isn't ruled out.", "With the Fermi level less than 2.23 eV above the valence-band top its energy is below zero, so it would form until it had pushed the Fermi level back.", "Only the nearest neighbours are listed, so longer bonds may be left out. HSE06 often makes so wide a gap too narrow, by a few tenths of an eV or, in the widest, by over 2 eV, so levels may lie further from one edge or both than is given, and one just inside the true gap may be missed. The edges' error also passes into the formation energies of charged states, and of those with a shallow or localised carrier."], "on_the_method": {"known_error": "Twenty donors' levels were 0.15 eV from measured ones on average, but the seven deeper than 0.1 eV were 0.4 off and the worst 1.4; formation energies were 0.5 eV off for Schottky and Frenkel pairs, nearly all in halides, and a like calculation of neutral oxygen vacancies was 0.8 eV off."}}, "run_times": {"this_property": ["Our DFT code, r²SCAN single point (12 atoms, 45 k-points): 6 s on 4 vCPUs (Intel Xeon Platinum 8488C).", "Our DFT code, HSE06 single point (12 atoms, 16 k-points): 25 s on 16 vCPUs (Intel Xeon).", "Our DFT code, r²SCAN single point with band energies (12 atoms, 72 k-points, bands at 4 k-points): 12 s on 4 vCPUs (Intel Xeon).", "Our DFT code, r²SCAN DFPT Γ-point phonons, permittivity and Born charges with their ground state (12 atoms, 45 k-points, further k-points of its own for the field's response): 42 s on 4 vCPUs (AMD EPYC 9R45).", "pydefect, finite-size charge corrections, 9 runs: 2 to 3 s each on 4 vCPUs (AMD EPYC), summing to 22 s.", "Its runs, timed or not, include those on the perfect crystal, and any on an element, but not those behind its hull of competing phases."]}}